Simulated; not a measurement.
{"formula": "Ba2TaN3", "space_group": "C2/c", "property": "refractive index and optical absorption", "method": {"name": "r²SCAN by independent particles, moved to HSE06's gap, without excitons, local fields, phonons or spin–orbit coupling", "program": "dft", "known_error": "In our tests on 54 crystals with direct gaps over 1.2 eV, it missed the refractive index measured below the gap by 3% on average, while Abbe numbers were about a quarter too high, and absorption near the edge was often only half the measured."}, "notes": ["The onsets share the error of HSE06's gap. In our tests on 150 semiconductors to which it gave 1 to 4 eV, HSE06 missed the measured gap by 0.3 eV on average, and was up to about 1 eV too narrow in ionic ones.", "Coordinates of k are in the reciprocal axes of the conventional cell.", "The remaining notes are on the crystal's structure and ground state.", "One of its competing phases is an azide, and r²SCAN makes azides too stable beside N₂. So an azide can seem stable though the real one would release energy by giving off N₂.", "The gap in r²SCAN is typically 20 to 30% too narrow, by our tests."], "structure": {"cell": {"a": 6.171, "b": 11.853, "c": 13.303, "beta": 91.19}, "sites": [["Ba", "8f", 0.2435, 0.1141, 0.4238], ["Ba", "8f", 0.2495, 0.1977, 0.859], ["Ta", "8f", 0.2403, 0.4972, 0.3336], ["N", "4e", 0, 0.0072, 0.25], ["N", "4e", 0, 0.5599, 0.25], ["N", "8f", 0.1911, 0.3428, 0.3713], ["N", "8f", 0.2255, 0.0903, 0.0503]], "relaxed_in": "r²SCAN", "starting_structure": "a calculated one from the Materials Project"}, "values": {"refractive_index_at_long_wavelengths": 2.36, "electronic_permittivity": 5.59, "refractive_index_at_589_nm": 2.5, "refractive_index_at_589_nm_by_polarisation": {"at 13° from a": 2.47, "along b": 2.52, "at 12° from c": 2.53}, "birefringence_at_long_wavelengths": 0.058, "birefringence_at_589_nm": 0.063, "abbe_number": 12, "onset_of_direct_absorption_at_1_per_μm_eV": 3.06, "onset_above_band_gap_eV": 0.07, "onset_of_direct_absorption_at_10_per_μm_eV": 3.49, "direct_absorption_at_589_nm_per_μm": 0, "efficiency_of_an_ideal_solar_cell_0.5_μm_thick_by_direct_absorption_percent": 3.7}, "ground_state": {"method": "r²SCAN", "program": "dft", "energy_above_hull_meV_per_atom": 0, "magnetic_order": "none"}, "notes_on_the_results": {"notes": ["Every transition is moved up by 0.61 eV, which makes the least direct gap 3.01 eV, as in HSE06. That is also its band gap, to within 0.02 eV.", "The transition across r²SCAN's least direct gap, at a point near k = (0, 0.78, 0), is weak: its Kane energy 2|p|²/m is 0.40 eV, as a mean over polarisations. That is summed over the 2 transitions within about 0.03 eV of the lowest. The first transition at that point whose mean Kane energy is 1 eV or more lies 0.68 eV higher.", "Some polarisation reaches 1 per μm at 3.01 eV, and at 3.18 eV all of them do, a spread of 0.17 eV. The first polarisation lies at 33° from c and the last along b, 90° apart.", "Up to 10 eV, the mean ε₂, smoothed, has a peak of 6.5 at 7.5 eV.", "Sunlight (AM1.5G) offers 1.9 mA/cm² above the band gap of 2.99 eV, of which a film 500 nm thick on a mirror, with no reflection at its front, absorbs 1.5. With only the radiative loss of a perfect absorber with that gap, a film's efficiency would be 3.7%."]}, "run_times": {"this_property": ["HSE06 single point with band energies (24 atoms, 24 k-points, bands at 3 k-points): 28 s on 32 vCPUs (AMD EPYC).", "r²SCAN single point with independent-particle optics, 2 runs (24 atoms, 40 k-points): 36 s (1 k-point for the optics, 99 empty bands) and 14 min (153 empty bands) on 4 vCPUs (AMD EPYC).", "Together these used 74 vCPU-minutes."]}}